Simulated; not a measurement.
{"defect": "a vacancy of O", "place": "4.6 Å into the amorphous SiO₂ from interface 1, 4H-SiC(11-20) under nitrided SiO₂", "stack": "nitrided SiO₂ on 4H-SiC(11-20)", "series": ["the O vacancy in a stack of nitrided SiO₂ on 4H-SiC(11-20), by its depth at interface 1, 4H-SiC(11-20) under nitrided SiO₂"], "model": "The clean cell has 251 atoms and is 10.7 × 10.1 Å in the plane. It repeats 15 Å of 4H-SiC and 12 Å of amorphous SiO₂, with no vacuum. In the plane the 4H-SiC has r²SCAN's lattice constant (a = 3.078 Å). The film is one small, fully bonded network of about 2.3 g/cm³, which stands in for the glass. Each face has seven Si–O and one C–Si bonds to the film, with six threefold N atoms in place of C. The cell is one of 48 networks that were annealed by switching bonds under a model of springs, with four H atoms on chosen sorts of site. The learned potential PET-MAD relaxed the lowest, and r²SCAN chose among eight for a low energy, a clean gap, a small field in the channel and a usual density. The cell was aged until 47 anneals and pushes with PET-MAD proposed nothing that r²SCAN put 0.01 eV lower. r²SCAN then relaxed its atoms and its period. A real interface has many local structures, and this is only one.", "method": "Plane-wave PAW DFT in our DFT code, with waves that fade out about a cutoff of 510 eV and end at 561, the one k-point (¼, ¼, ¼) and 0.01 eV of Gaussian smearing. The meta-GGA r²SCAN and the screened hybrid HSE06 each relaxed all the atoms, at a fixed lattice. The learned potential PET-MAD, which knows no charge, relaxed 48 starts near this site and proposed 14 forms. Rough neutral single points, and then the relaxed states' orbitals, suggested which charges could be stable with the Fermi level between about -1.6 and 4.7 eV on HSE06's scale below. No charge past ±4 was tried, nor past ±2 in a cell that differs from the clean one only by an O atom or an added H. r²SCAN relaxed the likeliest forms, and some that were built by rule, with the charge +2, +1 or 0. In each charge that it held, it also relaxed any new form among the lowest two that another learned potential found from those forms and 32 or more distortions. That search had two rounds, whose starts and forms are counted together, repeats included. The second had more and other distortions, and handed up to twice as many forms to r²SCAN. HSE06 relaxed the lowest of them and further starts, with the charge +2, +1 or 0. Each charge's lowest state was then solved again, in every functional, with a free spin and a search for lower electronic states. A charge counts only if it stays at the defect. Its periodic images are removed by this study's own solution of Komsa and Pasquarello's model, with a Gaussian charge and a fitted dipole between layers of calculated permittivity, lined up at the far atoms. As a check, HSE06 relaxed each state again in a cell of twice the area, without that search. A layer's band edges are calculated apart, in the same functional on a k-mesh, and lined up by the potential at its inner atoms. They are the bulk material's, and lack a thin layer's confinement, though a monolayer's are those of the lone sheet. A crystal's have r²SCAN's shift from spin–orbit coupling, which nothing else has, and a glass's lie in the tails of its bands. No energy has vibrations or temperature.", "known_errors": "Against 10 measured levels of dangling bonds at Si and SiC under SiO₂, HSE06 was 0.58 eV off on average (28% of the gap). That failed our check, as it did no better between like cases than predicting no change. On Si its +1/0 levels were on average 0.31 eV too low (28%), and its 0/−1 levels 0.13 eV too high (12%). On SiC those of a C adatom over a second-layer C, which may not be the measured centre, were 2.01 eV too high (62%). On the hollow site, which was tried afterwards, its +1/0 level was 0.43 eV too low (13%), and its 0/−1 level 0.92 eV too high (28%). Against 46 measured levels of main-group defects in bulk crystals, placed in the middle of such stacks' channels, HSE06 gave a value for 43, and was 0.13 eV off on average (7% of the gap). That missed our marks, but beat predicting no change between like cases. Against 24 measured levels of transition metals placed likewise, HSE06 was 0.18 eV off on average (13% of the gap). That passed our check. Against 9 measured levels in insulators, which are less surely assigned, HSE06 gave a value for 7, and was 0.54 eV off on average (8% of the insulator's calculated gap), mostly too low. That missed our marks, but beat predicting no change between like cases. Against 36 measured valence offsets at insulators, HSE06 was 0.73 eV off on average (36% of their size), mostly too low. That missed our marks, but beat predicting no change between like cases. HSE06's isotropic hyperfine couplings were a median of 22% from 9 measured ones. That missed our marks, but beat predicting no change between like cases. A 4×4 k-mesh moved r²SCAN's formation energies of seven defects by up to 0.03 eV (about 1%) in a stack on Si that is 12 Å wide, and a Si vacancy's by 0.18 eV (about 5%) in one of 11 Å. The search for forms had one round unless the method says two, and it can miss a lower one, above all in a glass. After one round, a harder search put some charge over 0.1 eV lower in r²SCAN in 18 of 70 random defects, by 0.55 eV on average (19% of those formation energies) and up to 1.3. After two, a third round did so in 8 of 50 others, by 0.47 eV on average (23% of those formation energies) and up to 1.0. A state with fewer than two unpaired electrons had our DFT code's light search for lower electronic states, and its standard one lowered none of 180 such states. In 139 defects, VASP's r²SCAN levels on the same structures differed by 0.02 eV on average (0.8% of the first layer's HSE06 gap).", "notes": ["The defect may have further levels in its own layer's wider gap, since a charge whose orbital lies in the bands of 4H-SiC can't be kept on it here.", "At a level outside the gap of 4H-SiC, one of the two charges would in time give its carrier to those bands. It stays at the defect here, since this thin cell's gap is wider or its own atoms hold it."], "conventions": "Edges, levels and orbitals count from each functional's own valence edge of 4H-SiC, where that layer comes nearest to the defect. A formation energy has the Fermi level there, and exchanges atoms with O₂ molecules. Atoms keep their numbers in the clean stack. The near atoms' places count from the defect's centre, with z across the layers. Each is at its periodic image nearest that, so a bond may cross the cell's edge. An IAO charge is an atom's charge in our DFT code's intrinsic atomic orbitals. A distortion includes any shift of whole layers against each other, which so small a cell can exaggerate.", "the_site_in_the_clean_stack_in_HSE06": {"atoms": [{"atom": "O212", "bonds_angstrom": ["Si 1.605", "Si 1.613"], "bond_angles_degrees": [137.2], "iao_charge": -0.92}], "distances_between_its_neighbours_angstrom": [3.0]}, "band_edges_eV": {"HSE06": {"4H-SiC": {"valence": 0.0, "conduction": 3.13}, "amorphous SiO₂": {"valence": -2.56, "conduction": 4.91}}, "HISS": {"4H-SiC": {"valence": 0.0, "conduction": 3.67}, "amorphous SiO₂": {"valence": -2.94, "conduction": 5.6}}, "TASK": {"4H-SiC": {"valence": 0.0, "conduction": 2.96}, "amorphous SiO₂": {"valence": -2.39, "conduction": 6.11}}, "r²SCAN": {"4H-SiC": {"valence": 0.0, "conduction": 2.6}, "amorphous SiO₂": {"valence": -2.14, "conduction": 4.23}}, "G₀W₀ from HSE06, in the bulk crystal, on HSE06's scale, with no like correction to the defect's levels": {"known_error": "G₀W₀'s edges aren't shown to be better than the hybrids'. It has no vertex terms or vibrations, its gap of Si is 1.41 eV, or 26% over the 1.12 measured at room temperature, and a start from r²SCAN made seven crystals' gaps 6 to 15% narrower.", "4H-SiC": {"valence": -0.68, "conduction": 3.01}}}, "lowest held charges as the Fermi level rises through the gap of 4H-SiC": {"HSE06": ["0"], "HISS": ["+2", "0"], "TASK": ["0"], "r²SCAN": ["0"]}, "charge_transition_levels": [{"charges": "+2/+1", "eV": {"HSE06": 1.21, "HISS": 1.49, "TASK": 0.44, "r²SCAN": 0.61}, "against 4H-SiC": {"in the gap": ["HSE06", "HISS", "TASK", "r²SCAN"]}, "in_HSE06": {"both_charges_can_be_the_lowest": false, "mass_weighted_distortion_angstrom_root_u": 11.4, "note": "The two charges differ in their bonds, so the distortion and any relaxation energy include that rebonding, which may have a barrier.", "from the edges of 4H-SiC, eV": {"over_valence": 1.21, "under_conduction": 1.93}, "from the edges of amorphous SiO₂, eV": {"over_valence": 3.76, "under_conduction": 3.71}, "eV in a cell of twice the area": 1.16}}, {"charges": "+2/0", "eV": {"HSE06": -0.01, "HISS": 0.29, "TASK": -0.72, "r²SCAN": -0.49}, "against 4H-SiC": {"under the valence edge": ["HSE06", "TASK", "r²SCAN"], "in the gap": ["HISS"]}, "in_HSE06": {"both_charges_can_be_the_lowest": true, "mass_weighted_distortion_angstrom_root_u": 17.9, "note": "The two charges differ in their bonds, so the distortion and any relaxation energy include that rebonding, which may have a barrier.", "from the edges of 4H-SiC, eV": {"over_valence": -0.01, "under_conduction": 3.15}, "from the edges of amorphous SiO₂, eV": {"over_valence": 2.55, "under_conduction": 4.93}, "eV in a cell of twice the area": -0.07}}, {"charges": "+1/0", "eV": {"HSE06": -1.23, "HISS": -0.91, "TASK": -1.87, "r²SCAN": -1.59}, "against 4H-SiC": {"under the valence edge": ["HSE06", "HISS", "TASK", "r²SCAN"]}, "in_HSE06": {"both_charges_can_be_the_lowest": false, "mass_weighted_distortion_angstrom_root_u": 11.2, "note": "The two charges differ in their bonds, so the distortion and any relaxation energy include that rebonding, which may have a barrier.", "from the edges of 4H-SiC, eV": {"over_valence": -1.23, "under_conduction": 4.36}, "from the edges of amorphous SiO₂, eV": {"over_valence": 1.33, "under_conduction": 6.14}, "at the fixed atoms of charge +1": {"vertical_level_eV": 3.56, "relaxation_energy_eV": 4.78}, "eV in a cell of twice the area": -1.3}}], "U = E(q+1) + E(q−1) − 2E(q), in eV, by q": {"+1": {"HSE06": -2.43, "HISS": -2.41, "TASK": -2.31, "r²SCAN": -2.2}}, "charge_states": [{"charge": "+2", "formation_energy_eV": {"HSE06": 5.31, "HISS": 5.14, "r²SCAN": 6.45}, "in_HSE06": {"net_spin_moment_mu_B": 0, "atoms": [{"atom": "Si187", "bonds_angstrom": {"O209": 1.589, "O238": 1.606, "O248": 1.614, "O219": 1.819}, "bond_angles_degrees": [101.9, 103.7, 107.7, 108.5, 111.5, 122.4], "iao_charge": 1.81, "iao_charge_in_the_clean_stack": 1.83}, {"atom": "Si167", "bonds_angstrom": {"O234": 1.561, "O199": 1.589, "O224": 1.618, "O228": 1.797}, "bond_angles_degrees": [86.1, 100.6, 109.5, 112.6, 122.4, 123.8], "iao_charge": 1.86, "iao_charge_in_the_clean_stack": 1.84}], "distances_across_the_defect_angstrom": {"Si187–Si167": 5.29}, "new_bonds_angstrom": {"Si167–O228": 1.8, "Si187–O219": 1.82}, "largest_move_of_a_host_atom_angstrom": {"within 5 Å": 1.36, "beyond": 1.01}, "included_correction_for_periodic_images_eV": 0.59, "near_atoms_angstrom": {"O224": [-0.22, 0.94, -1.97], "O199": [0.3, 2.43, 0.38], "Si167": [0.46, 2.18, -1.18], "O248": [1.78, -1.15, 1.45], "Si187": [0.72, -2.36, 1.52], "O209": [-0.64, -1.9, 2.2], "O232": [-1.95, 2.03, 1.57], "O238": [0.76, -3.13, 0.11], "O200": [-2.12, -1.53, -1.91], "Si188": [-1.52, 1.7, -2.6], "O234": [1.93, 2.38, -1.67], "Si175": [-0.86, 3.17, 1.26], "O195": [-2.83, 1.0, -2.05], "O228": [-0.91, 3.16, -1.81], "Si181": [3.32, -1.5, 0.97], "O241": [3.17, -2.25, -0.44], "Si185": [2.03, -3.28, -0.94], "Si189": [-1.25, -2.38, 3.68], "O219": [1.33, -3.6, 2.7]}}, "change of HSE06's formation energy in a cell of twice the area, eV": 0.12, "higher_forms_without_the_electronic_search": {"r²SCAN": [{"eV_higher": 0.62, "net_spin_moment_mu_B": 0, "new_bonds_angstrom": {"Si167–O231": 1.85, "Si187–O219": 1.84}}]}}, {"charge": "+1", "formation_energy_eV": {"HSE06": 6.52, "HISS": 6.64, "r²SCAN": 7.06}, "in_HSE06": {"net_spin_moment_mu_B": 1, "atoms": [{"atom": "Si187", "bonds_angstrom": {"O209": 1.586, "O238": 1.595, "O248": 1.614, "O219": 1.846}, "bond_angles_degrees": [102.3, 104.4, 106.1, 109.7, 112.7, 120.1], "iao_charge": 1.8, "iao_charge_in_the_clean_stack": 1.83}, {"atom": "Si167", "bonds_angstrom": {"O234": 1.613, "O224": 1.618, "O199": 1.649}, "bond_angles_degrees": [104.0, 112.1, 112.8], "iao_charge": 1.4, "iao_charge_in_the_clean_stack": 1.84}], "distances_across_the_defect_angstrom": {"Si187–Si167": 4.02}, "new_bonds_angstrom": {"Si187–O219": 1.85}, "largest_move_of_a_host_atom_angstrom": {"within 5 Å": 1.16, "beyond": 0.43}, "hirshfeld_spins": {"Si167": 0.66}, "hyperfine_couplings_MHz": [{"atom": "Si167", "isotope": "Si-29", "isotropic": -1167.7, "principal_values": [-1282.4, -1110.5, -1110.0]}, {"atom": "O234", "isotope": "O-17", "isotropic": -104.0, "principal_values": [-118.1, -97.6, -96.3]}, {"atom": "O199", "isotope": "O-17", "isotropic": -73.9, "principal_values": [-97.1, -62.9, -61.7]}, {"atom": "O224", "isotope": "O-17", "isotropic": -76.2, "principal_values": [-96.1, -66.7, -65.8]}], "localised_orbitals": [{"eV": -0.26, "spin": "up", "filling": 1.0, "share_on_the_near_atoms": 0.94, "largest_shares": {"Si167": 0.59, "O199": 0.1}}, {"eV": 3.09, "spin": "down", "filling": 0.0, "share_on_the_near_atoms": 0.91, "largest_shares": {"Si167": 0.53, "O199": 0.08}}], "included_correction_for_periodic_images_eV": 0.12, "near_atoms_angstrom": {"Si167": [0.73, 1.16, -0.76], "O224": [-0.2, 1.09, -2.09], "O199": [0.38, 2.46, 0.19], "O248": [1.87, -0.98, 1.51], "Si187": [0.76, -2.14, 1.53], "O234": [2.23, 1.22, -1.34], "O209": [-0.57, -1.71, 2.28], "O238": [0.67, -2.83, 0.09], "O232": [-1.77, 2.08, 1.64], "O200": [-2.06, -1.5, -2.01], "Si175": [-0.72, 3.2, 1.12], "Si188": [-1.5, 1.88, -2.59], "O195": [-2.8, 1.04, -2.12], "Si181": [3.38, -1.32, 0.92], "O241": [3.13, -2.07, -0.48], "Si185": [1.97, -3.14, -0.88], "Si189": [-1.18, -2.33, 3.69], "O219": [1.42, -3.47, 2.63]}}, "change of HSE06's formation energy in a cell of twice the area, eV": 0.07, "higher_forms_without_the_electronic_search": {"r²SCAN": [{"eV_higher": 0.32, "net_spin_moment_mu_B": 1, "new_bonds_angstrom": {"Si187–O219": 1.85}}, {"eV_higher": 0.51, "net_spin_moment_mu_B": 1, "new_bonds_angstrom": {"Si167–O231": 1.86}}, {"eV_higher": 0.81, "net_spin_moment_mu_B": 1, "new_bonds_angstrom": {"Si167–O228": 1.83, "Si187–O219": 1.65}, "broken_bonds_angstrom": {"Si166–O219": 2.86}}]}}, {"charge": "0", "formation_energy_eV": {"HSE06": 5.29, "HISS": 5.72, "r²SCAN": 5.47}, "in_HSE06": {"net_spin_moment_mu_B": 0, "atoms": [{"atom": "Si187", "bonds_angstrom": {"O209": 1.636, "O248": 1.638, "O238": 1.647, "Si167": 2.412}, "bond_angles_degrees": [92.2, 107.2, 107.4, 108.1, 111.6, 127.7], "iao_charge": 1.39, "iao_charge_in_the_clean_stack": 1.83}, {"atom": "Si167", "bonds_angstrom": {"O224": 1.623, "O234": 1.636, "O199": 1.638, "Si187": 2.412}, "bond_angles_degrees": [101.8, 106.6, 109.6, 110.1, 111.1, 117.2], "iao_charge": 1.41, "iao_charge_in_the_clean_stack": 1.84}], "distances_across_the_defect_angstrom": {"Si187–Si167": 2.41}, "new_bonds_angstrom": {"Si167–Si187": 2.41}, "largest_move_of_a_host_atom_angstrom": {"within 5 Å": 0.46, "beyond": 0.16}, "localised_orbitals": [{"eV": -1.68, "spin": "both", "filling": 1.0, "share_on_the_near_atoms": 0.77, "largest_shares": {"Si187": 0.2, "Si167": 0.19, "O248": 0.12, "O199": 0.08}}], "included_correction_for_periodic_images_eV": 0.0, "near_atoms_angstrom": {"Si187": [0.56, -0.89, 0.83], "Si167": [0.59, 1.05, -0.6], "O224": [-0.37, 1.02, -1.92], "O238": [0.71, -2.28, -0.04], "O209": [-0.45, -1.2, 2.08], "O199": [0.34, 2.41, 0.28], "O248": [2.04, -0.54, 1.44], "O234": [2.08, 1.11, -1.28], "O200": [-2.15, -1.48, -1.99], "O232": [-1.8, 2.18, 1.71], "Si175": [-0.7, 3.26, 1.2], "Si188": [-1.55, 1.88, -2.57], "Si185": [1.98, -2.88, -0.84], "Si181": [3.45, -1.19, 0.96], "O241": [3.23, -1.91, -0.47], "O195": [-2.92, 1.08, -2.24], "Si189": [-1.01, -2.08, 3.35]}}, "change of HSE06's formation energy in a cell of twice the area, eV": -0.01}], "to_add_to_HSE06's_formation_energies_eV": {"with O from amorphous SiO₂ that is in equilibrium with the element Si": -4.29}, "agreement_of_the_functionals": {"formation_energies_of_one_sign": "3 of 3"}, "run_times": ["r²SCAN relaxation in our DFT code, 15 runs (250 to 251 atoms): 35 to 422 s each on 16 vCPUs (AMD EPYC, Intel Xeon).", "search of the defect's forms with the learned potential PET-MAD, 2 runs (250 atoms): 316 to 349 s each on 16 vCPUs (AMD EPYC).", "r²SCAN single point with a search for lower states in our DFT code, 4 runs (250 to 251 atoms): 76 to 188 s each on 16 vCPUs (AMD EPYC, Intel Xeon).", "r²SCAN rough single points on the proposed forms in our DFT code, 2 runs (250 atoms): 102 to 135 s each on 16 vCPUs (Intel Xeon).", "relaxations with a learned potential, and not DFT, 6 runs (250 atoms): 5 to 15 s each on one shared H100.", "HSE06 relaxation in our DFT code, 4 runs (250 to 251 atoms): 149 to 357 s each on 16 vCPUs (AMD EPYC).", "HSE06 single point with a search for lower states in our DFT code (251 atoms): 25 s on one H200.", "HSE06 single point with a search for lower states in our DFT code, 5 runs (250 atoms): 806 to 6,111 s each on 16 vCPUs (AMD EPYC, AMD EPYC 9755, Intel Xeon Platinum 8488C).", "HISS single point with a search for lower states in our DFT code, 3 runs (250 atoms): 966 to 2,345 s each on 16 vCPUs (Intel Xeon).", "HISS single point with a search for lower states in our DFT code (251 atoms): 45 s on one H200.", "TASK single point with a search for lower states in our DFT code, 4 runs (250 to 251 atoms): 71 to 432 s each on 16 vCPUs (AMD EPYC, Intel Xeon, Intel Xeon Platinum 8488C).", "HSE06 relaxation in our DFT code (502 atoms): 31 s on one H200.", "HSE06 relaxation in our DFT code, 2 runs (501 atoms): 1,031 to 1,242 s each on 32 vCPUs (Intel Xeon).", "HSE06 relaxation in our DFT code (501 atoms): 51 s on one H100."]}